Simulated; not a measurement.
{"defect": "a vacancy of O", "place": "2.5 Å into the amorphous Al₂O₃ from interface 2, monolayer WSe₂ over amorphous Al₂O₃", "stack": "amorphous Al₂O₃ on monolayer WSe₂", "series": ["the O vacancy in a stack of amorphous Al₂O₃ on monolayer WSe₂, by its depth at interface 2, monolayer WSe₂ over amorphous Al₂O₃"], "model": "The clean cell has 220 atoms and is 13.2 × 11.4 Å in the plane. It repeats 6 Å of monolayer WSe₂ and 13 Å of amorphous Al₂O₃, with no vacuum. The periodic stack alternates unstrained monolayer WSe₂ with amorphous Al₂O₃, whose outermost O atoms are 11 Å apart, across van der Waals gaps. The oxide's faces have 2.7 H atoms per nm², in six hydroxyl groups and one water molecule that is bound to Al. The oxide was melted and quenched alone, between flat walls, on the learned potential NEP89, and then annealed on the learned potential PET-MAD, while a restraint kept the film from polarising along the normal. This one was chosen from 8 that r²SCAN+rVV10 relaxed, by their energies, gaps, built-in fields and odd coordinations. r²SCAN+rVV10 aged it by keeping whichever of 126 local disturbances lowered it, and relaxed its atoms and its period. It is one model of many possible local structures.", "method": "Plane-wave PAW DFT in our DFT code, with waves that fade out about a cutoff of 510 eV and end at 561, the one k-point (¼, ¼, ¼) and 0.01 eV of Gaussian smearing. The meta-GGA r²SCAN and the screened hybrid HSE06 each relaxed all the atoms, at a fixed lattice. In this stack r²SCAN has rVV10 and HSE06 has D3(BJ), and the others have no dispersion. In the model that corrects for periodic images, the sheet has its bulk crystal's permittivities over one layer's spacing, and a further 0.6 Å of vacuum, with smoothed edges, parts it from the insulator on each side. That width was fitted to the far atoms' potentials in 58 charged states of such stacks with glasses, and in five with h-BN. The learned potential PET-MAD, which knows no charge, relaxed 48 starts near this site and proposed 14 forms. Rough neutral single points, and then the relaxed states' orbitals, suggested which charges could be stable with the Fermi level between about -1.6 and 3.2 eV on HSE06's scale below. No charge past ±4 was tried, nor past ±2 in a cell that differs from the clean one only by an O atom or an added H. r²SCAN relaxed the likeliest forms, and some that were built by rule, with the charge +2, +1 or 0. In each charge that it held, it also relaxed any new form among the lowest two that another learned potential found from those forms and 32 or more distortions. That search had two rounds, whose starts and forms are counted together, repeats included. The second had more and other distortions, and handed up to twice as many forms to r²SCAN. HSE06 relaxed the lowest of them and further starts, with the charge +2, +1 or 0. Each charge's lowest state was then solved again, in every functional, with a free spin and a search for lower electronic states. A charge counts only if it stays at the defect. Its periodic images are removed by this study's own solution of Komsa and Pasquarello's model, with a Gaussian charge and a fitted dipole between layers of calculated permittivity, lined up at the far atoms. As a check, HSE06 relaxed each state again in a cell of twice the area, without that search. A layer's band edges are calculated apart, in the same functional on a k-mesh, and lined up by the potential at its inner atoms. They are the bulk material's, and lack a thin layer's confinement, though a monolayer's are those of the lone sheet. A crystal's have r²SCAN's shift from spin–orbit coupling, which nothing else has, and a glass's lie in the tails of its bands. No energy has vibrations or temperature.", "known_errors": "Against 10 measured levels of dangling bonds at Si and SiC under SiO₂, HSE06 was 0.58 eV off on average (28% of the gap). That failed our check, as it did no better between like cases than predicting no change. On Si its +1/0 levels were on average 0.31 eV too low (28%), and its 0/−1 levels 0.13 eV too high (12%). On SiC those of a C adatom over a second-layer C, which may not be the measured centre, were 2.01 eV too high (62%). Against 46 measured levels of main-group defects in bulk crystals, placed in the middle of such stacks' channels, HSE06 gave a value for 43, and was 0.13 eV off on average (7% of the gap). That missed our marks, but beat predicting no change between like cases. Against 24 measured levels of transition metals placed likewise, HSE06 was 0.18 eV off on average (13% of the gap). That passed our check. Against 9 measured levels in insulators, which are less surely assigned, HSE06 gave a value for 7, and was 0.54 eV off on average (8% of the insulator's calculated gap), mostly too low. That missed our marks, but beat predicting no change between like cases. Against 36 measured valence offsets at insulators, HSE06 was 0.73 eV off on average (36% of their size), mostly too low. That missed our marks, but beat predicting no change between like cases. HSE06's isotropic hyperfine couplings were a median of 22% from 9 measured ones. That missed our marks, but beat predicting no change between like cases. A 4×4 k-mesh moved r²SCAN's formation energies of seven defects by up to 0.03 eV (about 1%) in a stack on Si that is 12 Å wide, and a Si vacancy's by 0.18 eV (about 5%) in one of 11 Å. The search for forms had one round unless the method says two, and it can miss a lower one, above all in a glass. After one round, a harder search put some charge over 0.1 eV lower in r²SCAN in 18 of 70 random defects, by 0.55 eV on average (19% of those formation energies) and up to 1.3. After two, a third round did so in 8 of 50 others, by 0.47 eV on average (23% of those formation energies) and up to 1.0. A state with fewer than two unpaired electrons had our DFT code's light search for lower electronic states, and its standard one lowered none of 180 such states. In 139 defects, VASP's r²SCAN levels on the same structures differed by 0.02 eV on average (0.8% of the first layer's HSE06 gap).", "notes": ["A cell of twice the area moves HSE06's energy of charge +2 by +0.43 eV, so the values aren't converged to better than that.", "No vacancy was annealed. An ionic glass can close up around an ionised one, so charge +2 may reach lower forms, which would raise its levels. In two bulk cells of amorphous IGZO, anneals gained 0.5 to 0.9 eV, though much of that may have been the glass's own ageing.", "The defect may have further levels in its own layer's wider gap, since a charge whose orbital lies in the bands of monolayer WSe₂ can't be kept on it here.", "At a level outside the gap of monolayer WSe₂, one of the two charges would in time give its carrier to those bands. It stays at the defect here, since this thin cell's gap is wider or its own atoms hold it."], "conventions": "Edges, levels and orbitals count from each functional's own valence edge of monolayer WSe₂, where that layer comes nearest to the defect. A formation energy has the Fermi level there, and exchanges atoms with O₂ molecules. Atoms keep their numbers in the clean stack. The near atoms' places count from the defect's centre, with z across the layers. Each is at its periodic image nearest that, so a bond may cross the cell's edge. An IAO charge is an atom's charge in our DFT code's intrinsic atomic orbitals. A distortion leaves out any shift of the whole sheet against the film.", "the_site_in_the_clean_stack_in_HSE06": {"atoms": [{"atom": "O206", "bonds_angstrom": ["Al 1.744", "Al 1.785", "Al 2.016"], "bond_angles_degrees": [86.5, 123.4, 125.0], "iao_charge": -0.9}], "distances_between_its_neighbours_angstrom": [2.59, 3.11, 3.37]}, "band_edges_eV": {"HSE06": {"monolayer WSe₂": {"valence": 0.0, "conduction": 1.75}, "amorphous Al₂O₃": {"valence": -2.25, "conduction": 3.19}}, "HISS": {"monolayer WSe₂": {"valence": 0.0, "conduction": 1.82}, "amorphous Al₂O₃": {"valence": -2.84, "conduction": 3.66}}, "TASK": {"monolayer WSe₂": {"valence": 0.0, "conduction": 1.49}, "amorphous Al₂O₃": {"valence": -1.71, "conduction": 4.41}}, "r²SCAN": {"monolayer WSe₂": {"valence": 0.0, "conduction": 1.41}, "amorphous Al₂O₃": {"valence": -1.58, "conduction": 2.72}}}, "lowest held charges as the Fermi level rises through the gap of monolayer WSe₂": {"HSE06": ["+2", "0"], "HISS": ["+2", "0"], "TASK": ["+2", "0"], "r²SCAN": ["+2", "0"]}, "charge_transition_levels": [{"charges": "+2/+1", "eV": {"HSE06": 1.0, "HISS": 1.09, "TASK": 0.85, "r²SCAN": 0.55}, "against monolayer WSe₂": {"in the gap": ["HSE06", "HISS", "TASK", "r²SCAN"]}, "in_HSE06": {"both_charges_can_be_the_lowest": false, "mass_weighted_distortion_angstrom_root_u": 11.7, "note": "The two charges differ in their bonds, so the distortion and any relaxation energy include that rebonding, which may have a barrier.", "from the edges of monolayer WSe₂, eV": {"over_valence": 1.0, "under_conduction": 0.75}, "from the edges of amorphous Al₂O₃, eV": {"over_valence": 3.25, "under_conduction": 2.19}, "eV in a cell of twice the area": 0.61}}, {"charges": "+2/0", "eV": {"HSE06": 0.46, "HISS": 0.58, "TASK": 0.4, "r²SCAN": 0.18}, "against monolayer WSe₂": {"in the gap": ["HSE06", "HISS", "TASK", "r²SCAN"]}, "in_HSE06": {"both_charges_can_be_the_lowest": true, "mass_weighted_distortion_angstrom_root_u": 13.4, "note": "The two charges differ in their bonds, so the distortion and any relaxation energy include that rebonding, which may have a barrier.", "from the edges of monolayer WSe₂, eV": {"over_valence": 0.46, "under_conduction": 1.29}, "from the edges of amorphous Al₂O₃, eV": {"over_valence": 2.71, "under_conduction": 2.73}, "eV in a cell of twice the area": 0.26}}, {"charges": "+1/0", "eV": {"HSE06": -0.08, "HISS": 0.08, "TASK": -0.04, "r²SCAN": -0.19}, "against monolayer WSe₂": {"under the valence edge": ["HSE06", "TASK", "r²SCAN"], "in the gap": ["HISS"]}, "in_HSE06": {"both_charges_can_be_the_lowest": false, "mass_weighted_distortion_angstrom_root_u": 2.6, "from the edges of monolayer WSe₂, eV": {"over_valence": -0.08, "under_conduction": 1.82}, "from the edges of amorphous Al₂O₃, eV": {"over_valence": 2.17, "under_conduction": 3.26}, "at the fixed atoms of charge +1": {"vertical_level_eV": 1.33, "relaxation_energy_eV": 1.4}, "eV in a cell of twice the area": -0.08}}], "U = E(q+1) + E(q−1) − 2E(q), in eV, by q": {"+1": {"HSE06": -1.08, "HISS": -1.01, "TASK": -0.89, "r²SCAN": -0.75}}, "charge_states": [{"charge": "+2", "formation_energy_eV": {"HSE06": 5.28, "HISS": 5.3, "r²SCAN": 6.01}, "in_HSE06": {"net_spin_moment_mu_B": 0, "atoms": [{"atom": "Al71", "bonds_angstrom": {"O169": 1.763, "O146": 1.876, "O127": 1.877, "O139": 1.897, "O177": 1.938}, "iao_charge": 1.35, "iao_charge_in_the_clean_stack": 1.37}, {"atom": "Al84", "bonds_angstrom": {"O160": 1.777, "O113": 1.799, "O123": 1.844, "O125": 1.906, "O200": 2.072}, "iao_charge": 1.34, "iao_charge_in_the_clean_stack": 1.33}, {"atom": "Al76", "bonds_angstrom": {"O179": 1.698, "O186": 1.744, "O177": 1.791, "O139": 1.791}, "bond_angles_degrees": [90.5, 90.6, 101.5, 102.3, 106.2, 156.5], "iao_charge": 1.4, "iao_charge_in_the_clean_stack": 1.36}, {"atom": "Al57", "bonds_angstrom": {"O178": 1.803, "O185": 1.809, "O165": 1.862, "O150": 1.887, "O135": 1.915}, "iao_charge": 1.31, "iao_charge_in_the_clean_stack": 1.27}, {"atom": "O146", "bonds_angstrom": {"Al77": 1.792, "Al72": 1.794, "Al71": 1.876}, "bond_angles_degrees": [89.2, 95.9, 124.6], "iao_charge": -0.9, "iao_charge_in_the_clean_stack": -0.89}, {"atom": "Al63", "bonds_angstrom": {"O156": 1.698, "O182": 1.705, "O157": 1.823, "O152": 1.93}, "bond_angles_degrees": [97.9, 100.2, 103.7, 113.1, 118.2, 120.8], "iao_charge": 1.35, "iao_charge_in_the_clean_stack": 1.33}, {"atom": "O176", "bonds_angstrom": {"Al74": 1.721, "Al98": 1.833, "Al73": 1.915}, "bond_angles_degrees": [92.8, 93.1, 123.4], "iao_charge": -0.91, "iao_charge_in_the_clean_stack": -0.89}, {"atom": "Al74", "bonds_angstrom": {"O176": 1.721, "O197": 1.761, "O167": 1.788, "O152": 1.851}, "bond_angles_degrees": [89.1, 90.3, 100.5, 112.1, 127.8, 133.4], "iao_charge": 1.34, "iao_charge_in_the_clean_stack": 1.32}], "distances_across_the_defect_angstrom": {"Al71–Al76": 2.69, "Al71–Al84": 4.2, "Al84–Al76": 4.37}, "new_bonds_angstrom": {"Al68–O122": 2.23, "Al71–O146": 1.88, "Al71–O177": 1.94, "Al84–O200": 2.07, "Al98–O114": 2.02, "Al100–O211": 1.94}, "broken_bonds_angstrom": {"Al57–O146": 2.92, "Al63–O176": 2.53, "Al74–O200": 3.66, "Al95–O211": 2.61}, "largest_move_of_a_host_atom_angstrom": {"within 5 Å": 1.21, "beyond": 0.72}, "included_correction_for_periodic_images_eV": 0.31, "near_atoms_angstrom": {"Al71": [-1.17, 1.64, -1.03], "O139": [-0.31, 2.21, 0.57], "Al76": [1.33, 1.95, -0.09], "O177": [0.64, 1.55, -1.7], "Al84": [0.56, -2.18, -1.28], "O125": [2.16, -1.55, -0.46], "O160": [0.63, -0.97, -2.59], "O169": [-1.55, 0.83, -2.55], "O127": [-2.84, 1.35, -0.22], "O179": [2.88, 1.27, -0.18], "O123": [-1.24, -2.45, -1.59], "Al100": [0.19, 0.62, -3.39], "O113": [0.61, -3.4, 0.03], "O212": [-3.18, -1.45, 0.38], "Al79": [3.43, -0.29, -0.7], "Al62": [-2.69, -2.73, -0.59], "O146": [-0.98, 3.45, -1.51], "Al72": [-0.97, 3.88, 0.23], "O186": [1.99, 3.54, -0.39], "Al77": [0.48, 3.21, -2.51], "Al52": [2.6, -3.28, -0.12], "O200": [1.17, -3.55, -2.71], "O165": [-0.75, -5.31, -1.81], "O178": [-2.77, -4.28, -3.83], "O150": [-2.77, 4.28, -4.09], "O185": [-3.48, 5.43, -1.88], "Al57": [-2.1, 5.69, -3.02], "O135": [-0.59, -5.67, -4.2], "O167": [0.59, -4.15, -6.18], "O197": [3.06, -5.49, -4.53], "Al74": [2.19, -4.91, -5.95], "O152": [3.58, -3.74, -6.33], "Al98": [0.83, 4.38, -7.78], "Al73": [0.81, -4.36, -8.13], "O176": [2.02, -5.69, -7.47], "O157": [2.34, -3.72, -8.87], "Al63": [3.94, -4.21, -8.16], "O182": [4.92, -2.93, -8.72], "O156": [4.61, 5.69, -8.48]}}, "change of HSE06's formation energy in a cell of twice the area, eV": 0.43, "higher_forms_without_the_electronic_search": {"r²SCAN": [{"eV_higher": 0.88, "net_spin_moment_mu_B": 0, "new_bonds_angstrom": {"Al71–O212": 1.97, "Al84–O200": 2.02, "Al98–O114": 2.06}, "broken_bonds_angstrom": {"Al74–O200": 3.75, "Al100–O169": 2.56, "Al102–O178": 2.42}}]}}, {"charge": "+1", "formation_energy_eV": {"HSE06": 6.28, "HISS": 6.39, "r²SCAN": 6.56}, "in_HSE06": {"net_spin_moment_mu_B": 1, "atoms": [{"atom": "Al71", "bonds_angstrom": {"O169": 1.773, "O127": 1.802, "O139": 1.815}, "bond_angles_degrees": [102.1, 103.3, 125.2], "iao_charge": 1.13, "iao_charge_in_the_clean_stack": 1.37}, {"atom": "Al84", "bonds_angstrom": {"O160": 1.775, "O113": 1.813, "O123": 1.864, "O125": 1.886}, "bond_angles_degrees": [81.9, 89.0, 89.7, 92.6, 133.0, 169.4], "iao_charge": 1.19, "iao_charge_in_the_clean_stack": 1.33}, {"atom": "Al76", "bonds_angstrom": {"O179": 1.702, "O186": 1.727, "O177": 1.75, "O139": 1.812}, "bond_angles_degrees": [89.3, 94.2, 103.5, 104.8, 105.0, 153.7], "iao_charge": 1.36, "iao_charge_in_the_clean_stack": 1.36}], "distances_across_the_defect_angstrom": {"Al71–Al76": 2.82, "Al71–Al84": 3.09, "Al84–Al76": 3.85}, "new_bonds_angstrom": {"Al68–O122": 2.22}, "largest_move_of_a_host_atom_angstrom": {"within 5 Å": 0.37, "beyond": 0.7}, "hirshfeld_spins": {"Al71": 0.39, "Al84": 0.25}, "hyperfine_couplings_MHz": [{"atom": "Al71", "isotope": "Al-27", "isotropic": 549.5, "principal_values": [519.1, 519.9, 609.4]}, {"atom": "Al84", "isotope": "Al-27", "isotropic": 161.8, "principal_values": [146.1, 146.6, 192.6]}, {"atom": "O139", "isotope": "O-17", "isotropic": -48.4, "principal_values": [-59.9, -42.9, -42.5]}, {"atom": "O169", "isotope": "O-17", "isotropic": -28.3, "principal_values": [-41.4, -21.8, -21.7]}], "localised_orbitals": [{"eV": 0.86, "spin": "down", "filling": 0.0, "share_on_the_near_atoms": 0.91, "largest_shares": {"Al71": 0.35, "Al84": 0.23, "O139": 0.06}}], "included_correction_for_periodic_images_eV": 0.14, "near_atoms_angstrom": {"Al71": [-1.3, 0.96, -0.57], "Al84": [0.34, -1.64, -0.9], "O139": [-0.39, 2.3, 0.26], "Al76": [1.3, 2.05, -0.35], "O125": [2.12, -1.35, -0.34], "O177": [0.79, 1.7, -1.99], "O160": [0.69, -1.1, -2.56], "O169": [-1.52, 0.81, -2.32], "O123": [-1.32, -2.26, -1.47], "O179": [2.86, 1.39, -0.27], "O127": [-2.98, 1.2, 0.04], "O113": [0.6, -3.21, -0.03], "Al100": [0.25, 0.57, -3.34], "Al79": [3.41, -0.18, -0.72], "O212": [-3.38, -1.58, 0.45], "Al62": [-2.77, -2.77, -0.56], "Al52": [2.51, -3.15, -0.18], "O186": [1.98, 3.63, -0.42]}}, "change of HSE06's formation energy in a cell of twice the area, eV": 0.04}, {"charge": "0", "formation_energy_eV": {"HSE06": 6.21, "HISS": 6.47, "r²SCAN": 6.37}, "in_HSE06": {"net_spin_moment_mu_B": 0, "atoms": [{"atom": "Al71", "bonds_angstrom": {"O169": 1.861, "O127": 1.869, "O139": 1.873, "Al84": 2.71}, "bond_angles_degrees": [89.2, 97.1, 97.4, 113.6, 119.4, 136.4], "iao_charge": 0.88, "iao_charge_in_the_clean_stack": 1.37}, {"atom": "Al84", "bonds_angstrom": {"O160": 1.826, "O113": 1.867, "O125": 1.957, "O123": 1.971, "Al71": 2.71}, "iao_charge": 0.99, "iao_charge_in_the_clean_stack": 1.33}, {"atom": "Al76", "bonds_angstrom": {"O179": 1.718, "O186": 1.752, "O177": 1.754, "O139": 1.802}, "bond_angles_degrees": [87.1, 97.5, 101.4, 102.3, 102.7, 155.7], "iao_charge": 1.34, "iao_charge_in_the_clean_stack": 1.36}], "distances_across_the_defect_angstrom": {"Al71–Al84": 2.71, "Al71–Al76": 2.76, "Al84–Al76": 3.64}, "new_bonds_angstrom": {"Al68–O122": 2.22, "Al71–Al84": 2.71}, "largest_move_of_a_host_atom_angstrom": {"within 5 Å": 0.31, "beyond": 0.7}, "localised_orbitals": [{"eV": -0.78, "spin": "both", "filling": 1.0, "share_on_the_near_atoms": 0.74, "largest_shares": {"Al71": 0.29, "Al84": 0.21}}], "included_correction_for_periodic_images_eV": 0.0, "near_atoms_angstrom": {"Al71": [-1.21, 0.76, -0.44], "Al84": [0.28, -1.49, -0.74], "O139": [-0.41, 2.31, 0.23], "Al76": [1.26, 1.99, -0.37], "O125": [2.18, -1.35, -0.29], "O177": [0.84, 1.72, -2.05], "O160": [0.69, -1.14, -2.49], "O169": [-1.48, 0.79, -2.28], "O123": [-1.34, -2.35, -1.47], "O127": [-2.97, 1.16, 0.06], "O179": [2.87, 1.4, -0.29], "O113": [0.59, -3.17, 0.0], "Al100": [0.2, 0.49, -3.23], "Al79": [3.42, -0.18, -0.7], "O212": [-3.46, -1.64, 0.46], "Al52": [2.47, -3.14, -0.19], "Al62": [-2.8, -2.8, -0.57], "O186": [1.95, 3.6, -0.44]}}, "change of HSE06's formation energy in a cell of twice the area, eV": 0.03}], "to_add_to_HSE06's_formation_energies_eV": {"with O from amorphous Al₂O₃ that is in equilibrium with the element Al": -5.04}, "agreement_of_the_functionals": {"formation_energies_of_one_sign": "3 of 3"}, "run_times": ["r²SCAN relaxation in our DFT code, 16 runs (219 to 220 atoms): 133 to 982 s each on 16 vCPUs (AMD EPYC, AMD EPYC 9755, Intel Xeon, Intel Xeon 6975P-C, Intel Xeon Platinum 8488C).", "search of the defect's forms with the learned potential PET-MAD, 2 runs (219 atoms): 204 to 335 s each on 16 vCPUs (AMD EPYC, Intel Xeon).", "r²SCAN single point with a search for lower states in our DFT code, 4 runs (219 to 220 atoms): 229 to 467 s each on 16 vCPUs (AMD EPYC, Intel Xeon, Intel Xeon 6975P-C).", "r²SCAN rough single points on the proposed forms in our DFT code, 4 runs (219 atoms): 105 to 188 s each on 16 vCPUs (AMD EPYC, AMD EPYC 9755).", "relaxations with a learned potential, and not DFT, 6 runs (219 atoms): 8 to 23 s each on one shared H100.", "HSE06 relaxation in our DFT code, 2 runs (220 to 440 atoms): 34 to 50 s each on one H200.", "HSE06 single point with a search for lower states in our DFT code (220 atoms): 45 s on one H200.", "HSE06 relaxation in our DFT code, 3 runs (219 atoms): 379 to 1,239 s each on 16 vCPUs (AMD EPYC).", "HSE06 single point with a search for lower states in our DFT code, 4 runs (219 atoms): 39 to 41 s each on one H100.", "HISS single point with a search for lower states in our DFT code, 4 runs (219 to 220 atoms): 54 to 72 s each on one H100.", "TASK single point with a search for lower states in our DFT code, 3 runs (219 atoms): 15 to 20 s each on one H100.", "TASK single point with a search for lower states in our DFT code (220 atoms): 304 s on 16 vCPUs (AMD EPYC).", "HSE06 relaxation in our DFT code, 3 runs (439 atoms): 56 to 128 s each on one H100."]}